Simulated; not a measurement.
{"formula": "Rb3H3P2O8", "space_group": "C2/m", "property": "electric field gradients and quadrupole couplings", "method": {"name": "r²SCAN", "program": "dft", "known_error": "In our tests on 74 crystals, 83 quadrupole couplings of various elements lay typically 10% from the measured ones, and within 25% four times in five, though small ones can be far off."}, "notes": ["The gradients are for atoms at rest. Vzz is the tensor's principal value of largest size. A coupling is the size of eQVzz/h, for the isotope's tabulated quadrupole moment Q (Stone, IAEA, INDC(NDS)-0833, 2021). A site's number counts its element's sites in the structure's order.", "Our tests had no ²H. Where water or a CH₃, NH₃ or NH₄ group turns, a measured coupling is an average, and can be far smaller.", "The remaining notes are on the crystal's structure and ground state.", "The gap in r²SCAN is typically 20 to 30% too narrow, by our tests."], "structure": {"cell": {"a": 10.696, "b": 6.048, "c": 7.448, "beta": 108.81}, "sites": [["Rb", "2a", 0, 0, 0], ["Rb", "4i", 0.2361, 0, 0.6398], ["H", "2b", 0, 0.5, 0], ["H", "4h", 0, 0.2888, 0.5], ["P", "4i", 0.4022, 0, 0.2383], ["O", "4i", 0.2683, 0, 0.2642], ["O", "4i", 0.3952, 0, 0.0273], ["O", "8j", 0.0155, 0.291, 0.668]], "relaxed_in": "r²SCAN", "starting_structure": "a calculated one from the Open Quantum Materials Database"}, "values": {"sites": {"Rb1": {"Vzz_1e21_V_per_m2": -4.79, "asymmetry": 0.19, "Vzz_axis": "at 20° to its shortest bond (to O)", "isotope": "87Rb", "quadrupole_coupling_size_MHz": 15.5, "highest_NQR_line_MHz": 7.77}, "Rb2": {"Vzz_1e21_V_per_m2": -1.59, "asymmetry": 0.76, "Vzz_axis": "towards a neighbouring O", "isotope": "87Rb", "quadrupole_coupling_size_MHz": 5.14, "highest_NQR_line_MHz": 2.81}, "H1": {"Vzz_1e21_V_per_m2": 0.37, "asymmetry": 0.68, "isotope": "2H", "quadrupole_coupling_size_MHz": 0.025, "highest_NQR_line_MHz": 0.023}, "H2": {"Vzz_1e21_V_per_m2": 0.28, "asymmetry": 0.53, "isotope": "2H", "quadrupole_coupling_size_MHz": 0.019, "highest_NQR_line_MHz": 0.017}, "P": {"Vzz_1e21_V_per_m2": -3.1, "asymmetry": 0.23}, "O1": {"Vzz_1e21_V_per_m2": 7.57, "asymmetry": 0.08, "isotope": "17O", "quadrupole_coupling_size_MHz": 4.69, "highest_NQR_line_MHz": 1.4}, "O2": {"Vzz_1e21_V_per_m2": 9.11, "asymmetry": 0.55, "isotope": "17O", "quadrupole_coupling_size_MHz": 5.64, "highest_NQR_line_MHz": 1.61}, "O3": {"Vzz_1e21_V_per_m2": 8.61, "asymmetry": 0.69, "isotope": "17O", "quadrupole_coupling_size_MHz": 5.33, "highest_NQR_line_MHz": 1.48}}}, "ground_state": {"method": "r²SCAN", "program": "dft", "energy_above_hull_meV_per_atom": 0, "magnetic_order": "none"}, "run_times": {"this_property": ["r²SCAN single point with electric field gradients (16 atoms, 180 k-points): 9 s on 16 vCPUs (Intel Xeon)."]}}